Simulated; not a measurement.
{"formula": "YScPd4Sn2", "space_group": "R-3m", "property": "electric field gradients and quadrupole couplings", "method": {"name": "r²SCAN", "program": "our DFT code", "known_error": "In our tests on 74 crystals, 83 quadrupole couplings of various elements lay typically 10% from the measured ones, and within 25% four times in five, though small ones can be far off."}, "notes": ["The gradients are for atoms at rest. Vzz is the tensor's principal value of largest size. A coupling is the size of eQVzz/h, for the isotope's tabulated quadrupole moment Q (Stone, IAEA, INDC(NDS)-0833, 2021). A site's number counts its element's sites in the structure's order.", "Spin–orbit coupling is left out, which can move the gradients at and beside Sn. In our tests it moved some heavy elements' by next to nothing, and Bi's in Bi₂Se₃ by over half."], "caution": "Some of these results are doubtful; see the notes after them.", "structure": {"cell": {"a": 4.655, "c": 23.646}, "sites": [["Y", "3a", 0, 0, 0], ["Sc", "3b", 0, 0, 0.5], ["Pd", "6c", 0, 0, 0.1271], ["Pd", "6c", 0, 0, 0.3863], ["Sn", "6c", 0, 0, 0.2481]], "relaxed_in": "r²SCAN", "starting_structure": "a calculated one from the Alexandria database"}, "values": {"sites": {"Y": {"Vzz_1e21_V_per_m2": -2.41, "asymmetry": 0.0}, "Sc": {"Vzz_1e21_V_per_m2": -1.06, "asymmetry": 0.0, "Vzz_axis": "along c (towards a neighbouring Pd)", "isotope": "45Sc", "quadrupole_coupling_size_MHz": 5.61, "highest_NQR_line_MHz": 1.2}, "Pd1": {"Vzz_1e21_V_per_m2": -0.71, "asymmetry": 0.0, "isotope": "105Pd", "quadrupole_coupling_size_MHz": 11.4, "highest_NQR_line_MHz": 3.41}, "Pd2": {"Vzz_1e21_V_per_m2": 5.87, "asymmetry": 0.0, "isotope": "105Pd", "quadrupole_coupling_size_MHz": 93.6, "highest_NQR_line_MHz": 28.1}, "Sn": {"Vzz_1e21_V_per_m2": 5.22, "asymmetry": 0.0}}}, "ground_state": {"method": "r²SCAN", "program": "our DFT code", "energy_above_hull_meV_per_atom": 14, "magnetic_order": "none"}, "notes_on_the_results": {"notes": ["The gradient at Pd1 and Pd2 is what is left of large parts that cancel. In our repeats of gradients over 0.3 × 10²¹ V/m² that passed our other checks, our DFT code's and VASP's sizes differed by over a quarter at 3 of 36 sites of Pd and 12 of 55 of Pt.", "At Y, Pd1, Pd2 and Sn, a coarser mesh of k-points may change the gradient by up to a quarter, or by 0.04 × 10²¹ V/m² where it is small."]}, "run_times": {"this_property": ["Our DFT code, r²SCAN single point with electric field gradients, 2 runs (8 atoms): 7 s (1,372 k-points) and 15 s (2,916 k-points) on 16 vCPUs (AMD EPYC)."]}}